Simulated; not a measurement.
{"formula": "MgMo2O5", "space_group": "Cmcm", "property": "electric field gradients and quadrupole couplings", "method": {"name": "r²SCAN+U (U = 2.7 eV on Mo)", "program": "dft", "known_error": "In our tests on 74 crystals, none a known magnet or with a U, 83 quadrupole couplings lay typically 10% from the measured ones, but small ones can be far off, and in four salts with nearly degenerate d orbitals Fe's Mössbauer splittings were mostly 1.6 to 3 times too large."}, "notes": ["The gradients are for atoms at rest. Vzz is the tensor's principal value of largest size. A coupling is the size of eQVzz/h, for the isotope's tabulated quadrupole moment Q (Stone, IAEA, INDC(NDS)-0833, 2021). A site's number counts its element's sites in the structure's order.", "The gradients are those of the magnetic state, whose order, uneven filling of the orbitals or slight distortion can give a site a gradient or an asymmetry that the structure's symmetry forbids. Where it makes a site's atoms differ, the largest is given. An NQR line leaves out the hyperfine field of that order, which would split it.", "The remaining notes are on the crystal's structure and ground state.", "The gap in r²SCAN+U may be too narrow, but a U on Mo or W can also open a gap in a crystal that is really a metal.", "r²SCAN+U can choose the wrong magnetic order, or give one to a crystal that really has none."], "caution": "Some of these results are doubtful; see the notes after them.", "structure": {"cell": {"a": 3.812, "b": 10.216, "c": 10.335}, "sites": [["Mg", "4c", 0, 0.1883, 0.25], ["Mo", "8f", 0, 0.1332, 0.5689], ["O", "4c", 0, 0.7693, 0.25], ["O", "8f", 0, 0.0448, 0.1152], ["O", "8f", 0, 0.3113, 0.0607]], "relaxed_in": "r²SCAN+U (U = 2.7 eV on Mo)", "starting_structure": "a calculated one from the Alexandria database"}, "values": {"sites": {"Mg": {"Vzz_1e21_V_per_m2": 0.7, "asymmetry": 0.78, "Vzz_axis": "along c", "isotope": "25Mg", "quadrupole_coupling_size_MHz": 3.35, "highest_NQR_line_MHz": 0.917}, "Mo": {"Vzz_1e21_V_per_m2": -13.7, "asymmetry": 0.21, "isotope": "95Mo", "quadrupole_coupling_size_MHz": 7.31, "highest_NQR_line_MHz": 2.18}, "O1": {"Vzz_1e21_V_per_m2": 4.04, "asymmetry": 0.77, "isotope": "17O", "quadrupole_coupling_size_MHz": 2.5, "highest_NQR_line_MHz": 0.687}, "O2": {"Vzz_1e21_V_per_m2": -2.75, "asymmetry": 0.4, "isotope": "17O", "quadrupole_coupling_size_MHz": 1.7, "highest_NQR_line_MHz": 0.496}, "O3": {"Vzz_1e21_V_per_m2": -5.76, "asymmetry": 0.8, "isotope": "17O", "quadrupole_coupling_size_MHz": 3.56, "highest_NQR_line_MHz": 0.974}}}, "ground_state": {"method": "r²SCAN+U", "program": "dft", "energy_above_hull_meV_per_atom": 95, "magnetic_order": "antiferromagnetic"}, "notes_on_the_results": {"notes": ["Where the asymmetry is near 1, Vzz's sign and axis say little.", "The remaining notes are on the crystal's structure and ground state.", "The electrons with a U may settle in several states, and this is the lowest that a search found in this cell.", "A U works against bonds between atoms of Mo or W, and favours moments in their place: in our tests with r²SCAN, it removed the pairs of MoO₂'s measured structure, and took the real La₂Mo₂O₇ from 9 to 67 meV per atom above the hull. Here such atoms have moments and lie near enough to bond, so those moments, the structure and any gap may be false, and the crystal may seem more stable than it is."]}, "run_times": {"this_property": ["r²SCAN+U single point with electric field gradients (32 atoms, 108 k-points, spin-polarised): 46 s on 16 vCPUs (AMD EPYC)."]}}